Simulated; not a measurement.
{"material": "Cu₃Au(111) on MoSi₂(001) (molybdenum disilicide structure)", "family": "metal films on silicides and a germanide", "design": {"metal": "Cu3Au(111)", "substrate": "MoSi2(001)"}, "interface": "Cu₃Au(111) on MoSi₂(001) (molybdenum disilicide structure)", "metal_structure": "L1₂", "model": "A clean film on a clean face, at 0 K. It is strained to a common cell with at least six of its atoms to a layer, and never to a smaller one or a multiple of that, even where the two lattices match, so it usually meets the face at many different sites. The work of adhesion is the work to part them, or twice the metal's surface energy if that is less. The contact angle follows from it by the Young–Dupré equation.", "method": "r²SCAN+rVV10 with PAW at 450 eV, in the DFT code. The learned potential PET-MAD searched for the face's reconstruction and the film's placing, and DFT relaxed the lowest that it found, with the ceramic's lower half held and the film's outer layers rigid. There is no dipole correction. Each material's crystal and surface energy, and an insulator's band edges, were calculated once beforehand, and aren't among this design's timed runs.", "check_against_measurements": {"summary": "No measurement of wetting was found for these crystals, so the values are unchecked. On insulating oxides and halides, the same method's changes were 0.73 J/m² off, against 0.84 for predicting none.", "properties": {}}, "warnings": ["The film is perfectly ordered, and none of its elements is let gather at a face. Its contact angle is only formal."], "work_of_adhesion_J_per_m2": 3.09, "work_to_part_J_per_m2": 3.09, "work_to_part_before_sides_relax_J_per_m2": 3.3, "work_to_part_by_PET_MAD_J_per_m2": 2.34, "given_back_as_sides_relax_J_per_m2": {"film": 0.18, "ceramic": 0.02}, "contact_angle_degrees": 26, "metal_surface_energy_J_per_m2": 1.63, "ceramic_surface_energy_mean_of_both_faces_J_per_m2": 2.74, "first_layer_above_highest_ceramic_atom_angstrom": 1.79, "first_layer_to_nearest_ceramic_atom": {"Au–Si": {"least_angstrom": 2.37, "mean_angstrom": 2.4, "film_atoms": 5, "film_atoms_near_the_least": 5, "near_means_within_angstrom": 0.35}, "Au–Mo": {"least_angstrom": 3.27, "mean_angstrom": 3.32, "film_atoms": 5, "film_atoms_near_the_least": 5, "near_means_within_angstrom": 0.35}, "Cu–Si": {"least_angstrom": 2.27, "mean_angstrom": 2.33, "film_atoms": 15, "film_atoms_near_the_least": 15, "near_means_within_angstrom": 0.35}, "Cu–Mo": {"least_angstrom": 3.1, "mean_angstrom": 3.27, "film_atoms": 15, "film_atoms_near_the_least": 15, "near_means_within_angstrom": 0.35}}, "in_the_top_angstrom_of_a_cell_of_the_bare_face": "1 Si", "area_angstrom2": 122.6, "film_principal_strains": [0.0323, -0.0066], "angle_as_laid_between_film_shortest_in_plane_bond_and_face_shortest_repeat_degrees": 14.0, "k_mesh": [3, 2, 1], "crystals": ["MoSi₂ is indexed in I4/mmm, with a = 3.197 Å, c = 7.811 Å, as DFT relaxed it. It started from the Crystallography Open Database's entry 1010282, which PET-MAD relaxed first.", "Cu₃Au is indexed in Pm-3m, with a = 3.716 Å, as DFT relaxed it. It started from the Crystallography Open Database's entry 9013496, which PET-MAD relaxed first."], "structure_relaxed_by_PET_MAD": {"cell_angstrom": [[6.393, 6.393, 0.0], [-12.787, 6.393, 0.0], [0.0, 0.0, 29.544]], "elements": ["Si", "Si", "Si", "Si", "Si", "Si", "Si", "Si", "Si", "Si", "Si", "Si", "Mo", "Mo", "Mo", "Mo", "Mo", "Mo", "Mo", "Mo", "Mo", "Mo", "Mo", "Mo", "Si", "Si", "Si", "Si", "Si", "Si", "Si", "Si", "Si", "Si", "Si", "Si", "Si", "Si", "Si", "Si", "Si", "Si", "Si", "Si", "Si", "Si", "Si", "Si", "Mo", "Mo", "Mo", "Mo", "Mo", "Mo", "Mo", "Mo", "Mo", "Mo", "Mo", "Mo", "Si", "Si", "Si", "Si", "Si", "Si", "Si", "Si", "Si", "Si", "Si", "Si", "Si", "Si", "Si", "Si", "Si", "Si", "Si", "Si", "Si", "Si", "Si", "Si", "Mo", "Mo", "Mo", "Mo", "Mo", "Mo", "Mo", "Mo", "Mo", "Mo", "Mo", "Mo", "Si", "Si", "Si", "Si", "Si", "Si", "Si", "Si", "Si", "Si", "Si", "Si", "Cu", "Cu", "Cu", "Cu", "Cu", "Cu", "Cu", "Cu", "Cu", "Cu", "Cu", "Cu", "Cu", "Cu", "Cu", "Au", "Au", "Au", "Au", "Au", "Cu", "Cu", "Cu", "Cu", "Cu", "Cu", "Cu", "Cu", "Cu", "Cu", "Cu", "Cu", "Cu", "Cu", "Cu", "Au", "Au", "Au", "Au", "Au", "Cu", "Cu", "Cu", "Cu", "Cu", "Cu", "Cu", "Cu", "Cu", "Cu", "Cu", "Cu", "Cu", "Cu", "Cu", "Au", "Au", "Au", "Au", "Au", "Cu", "Cu", "Cu", "Cu", "Cu", "Cu", "Cu", "Cu", "Cu", "Cu", "Cu", "Cu", "Cu", "Cu", "Cu", "Au", "Au", "Au", "Au", "Au"], "positions_angstrom": [[-7.992, 7.992, 5.5], [-4.795, 4.795, 5.5], [-4.795, 7.992, 5.5], [-4.795, 11.189, 5.5], [-1.598, 4.795, 5.5], [-1.598, 7.992, 5.5], [-7.992, 4.795, 5.5], [1.598, 1.599, 5.5], [1.598, 4.795, 5.5], [1.598, 7.992, 5.5], [4.795, 4.795, 5.5], [-1.598, 1.599, 5.5], [-9.59, 6.394, 6.724], [-6.393, 3.197, 6.724], [-6.393, 6.394, 6.724], [-6.393, 9.59, 6.724], [-3.197, 3.197, 6.724], [-3.197, 6.394, 6.724], [-3.197, 9.59, 6.724], [0.0, 0.0, 6.724], [0.0, 3.197, 6.724], [0.0, 6.394, 6.724], [3.197, 3.197, 6.724], [3.197, 6.394, 6.724], [-7.992, 7.992, 8.0], [-4.795, 4.795, 8.0], [-4.795, 7.992, 8.0], [-4.795, 11.189, 8.0], [-1.598, 4.795, 8.0], [-1.598, 7.992, 8.0], [-7.992, 4.795, 8.0], [1.599, 1.599, 8.0], [1.599, 4.795, 8.0], [1.599, 7.992, 8.0], [4.795, 4.795, 8.0], [-1.598, 1.599, 8.0], [-9.59, 6.394, 9.302], [-6.393, 3.197, 9.302], [-6.393, 6.394, 9.302], [-6.393, 9.59, 9.302], [-3.196, 3.197, 9.302], [-3.196, 6.394, 9.302], [-3.196, 9.59, 9.302], [0.0, 0.0, 9.302], [0.0, 3.197, 9.302], [0.0, 6.394, 9.302], [3.197, 3.197, 9.302], [3.197, 6.394, 9.302], [-7.992, 7.992, 10.603], [-4.795, 4.795, 10.603], [-4.795, 7.992, 10.603], [-4.795, 11.189, 10.603], [-1.598, 4.795, 10.603], [-1.598, 7.992, 10.603], [-7.992, 4.795, 10.603], [1.598, 1.598, 10.603], [1.598, 4.795, 10.603], [1.598, 7.992, 10.603], [4.795, 4.795, 10.603], [-1.598, 1.598, 10.603], [-9.592, 6.394, 11.887], [-6.392, 3.201, 11.89], [-6.397, 6.39, 11.885], [-6.394, 9.59, 11.887], [-3.196, 3.198, 11.891], [-3.199, 6.394, 11.881], [-3.2, 9.594, 11.885], [-0.005, -0.002, 11.885], [-0.002, 3.196, 11.881], [0.005, 6.4, 11.886], [3.199, 3.196, 11.885], [3.2, 6.396, 11.891], [-7.994, 7.985, 13.18], [-4.799, 4.792, 13.186], [-4.798, 7.988, 13.169], [-4.804, 11.186, 13.18], [-1.597, 4.797, 13.166], [-1.593, 8.004, 13.169], [-7.996, 4.799, 13.184], [-11.193, 7.989, 13.167], [1.609, 4.802, 13.17], [1.609, 8.002, 13.192], [-7.988, 11.184, 13.187], [-1.603, 1.594, 13.186], [-9.612, 6.396, 14.472], [-6.399, 3.209, 14.488], [-6.401, 6.392, 14.467], [-6.391, 9.569, 14.474], [-3.189, 3.206, 14.495], [-3.192, 6.385, 14.459], [-3.201, 9.596, 14.475], [-12.79, 6.386, 14.468], [-0.008, 3.202, 14.457], [0.01, 6.405, 14.474], [-9.586, 9.587, 14.475], [3.208, 6.389, 14.49], [-8.042, 7.963, 15.714], [-4.788, 4.83, 15.723], [-4.739, 7.972, 15.68], [-4.821, 11.138, 15.716], [-1.562, 4.828, 15.684], [-1.62, 7.978, 15.674], [-8.029, 4.833, 15.719], [-11.205, 8.043, 15.676], [1.586, 4.77, 15.676], [1.597, 7.991, 15.718], [-7.953, 11.149, 15.724], [-1.561, 1.608, 15.721], [-4.405, 15.673, 17.608], [-18.817, 16.925, 17.665], [-14.494, 12.93, 17.517], [-9.532, 14.271, 17.503], [-12.946, 18.095, 17.432], [-12.662, 11.1, 17.514], [-7.5, 12.644, 17.43], [-16.317, 14.81, 17.621], [-11.325, 16.047, 17.507], [-15.064, 19.582, 17.68], [-6.751, 15.036, 17.635], [-8.316, 9.59, 17.448], [-10.561, 18.859, 17.617], [-12.006, 13.586, 17.724], [-15.984, 17.292, 17.453], [-9.94, 11.735, 17.662], [-4.905, 12.947, 17.597], [-13.86, 15.651, 17.654], [-8.854, 16.751, 17.739], [-19.034, 14.298, 17.595], [-8.546, 11.207, 19.753], [-16.298, 18.89, 19.792], [-12.466, 15.081, 19.808], [-7.32, 16.348, 19.8], [-17.556, 13.8, 19.752], [-10.517, 13.133, 19.807], [-5.404, 14.433, 19.751], [-14.388, 17.053, 19.746], [-15.645, 11.89, 19.797], [-19.494, 15.694, 19.788], [-11.142, 10.61, 19.762], [-6.043, 11.916, 19.788], [-14.985, 14.458, 19.765], [-9.912, 15.684, 19.807], [-13.677, 19.556, 19.791], [-7.978, 13.797, 19.733], [-9.246, 8.646, 19.725], [-11.795, 17.618, 19.731], [-13.097, 12.498, 19.777], [-16.952, 16.354, 19.724], [-11.62, 12.058, 21.899], [-6.505, 13.337, 21.899], [-15.456, 15.894, 21.899], [-10.341, 17.173, 21.899], [-20.571, 14.616, 21.899], [-9.702, 10.14, 21.899], [-17.374, 17.812, 21.899], [-13.538, 13.976, 21.899], [-8.423, 15.255, 21.899], [-12.259, 19.091, 21.899], [-9.062, 12.698, 21.899], [-3.948, 13.976, 21.899], [-12.898, 16.534, 21.899], [-14.177, 11.419, 21.899], [-18.013, 15.255, 21.899], [-5.866, 15.894, 21.899], [-7.144, 10.78, 21.899], [-16.095, 13.337, 21.899], [-10.98, 14.616, 21.899], [-14.816, 18.452, 21.899], [-4.374, 15.468, 24.044], [-18.439, 16.747, 24.044], [-14.603, 12.911, 24.044], [-9.489, 14.19, 24.044], [-13.325, 18.026, 24.044], [-12.685, 10.993, 24.044], [-7.57, 12.272, 24.044], [-16.521, 14.829, 24.044], [-11.407, 16.108, 24.044], [-15.243, 19.944, 24.044], [-6.931, 14.829, 24.044], [-8.21, 9.714, 24.044], [-10.767, 18.665, 24.044], [-12.046, 13.55, 24.044], [-15.882, 17.386, 24.044], [-10.128, 11.632, 24.044], [-5.013, 12.911, 24.044], [-13.964, 15.468, 24.044], [-8.849, 16.747, 24.044], [-19.079, 14.19, 24.044]]}, "structure_relaxed_by_DFT": {"cell_angstrom": [[6.393, 6.393, 0.0], [-12.787, 6.393, 0.0], [0.0, 0.0, 29.544]], "elements": ["Si", "Si", "Si", "Si", "Si", "Si", "Si", "Si", "Si", "Si", "Si", "Si", "Mo", "Mo", "Mo", "Mo", "Mo", "Mo", "Mo", "Mo", "Mo", "Mo", "Mo", "Mo", "Si", "Si", "Si", "Si", "Si", "Si", "Si", "Si", "Si", "Si", "Si", "Si", "Si", "Si", "Si", "Si", "Si", "Si", "Si", "Si", "Si", "Si", "Si", "Si", "Mo", "Mo", "Mo", "Mo", "Mo", "Mo", "Mo", "Mo", "Mo", "Mo", "Mo", "Mo", "Si", "Si", "Si", "Si", "Si", "Si", "Si", "Si", "Si", "Si", "Si", "Si", "Si", "Si", "Si", "Si", "Si", "Si", "Si", "Si", "Si", "Si", "Si", "Si", "Mo", "Mo", "Mo", "Mo", "Mo", "Mo", "Mo", "Mo", "Mo", "Mo", "Mo", "Mo", "Si", "Si", "Si", "Si", "Si", "Si", "Si", "Si", "Si", "Si", "Si", "Si", "Cu", "Cu", "Cu", "Cu", "Cu", "Cu", "Cu", "Cu", "Cu", "Cu", "Cu", "Cu", "Cu", "Cu", "Cu", "Au", "Au", "Au", "Au", "Au", "Cu", "Cu", "Cu", "Cu", "Cu", "Cu", "Cu", "Cu", "Cu", "Cu", "Cu", "Cu", "Cu", "Cu", "Cu", "Au", "Au", "Au", "Au", "Au", "Cu", "Cu", "Cu", "Cu", "Cu", "Cu", "Cu", "Cu", "Cu", "Cu", "Cu", "Cu", "Cu", "Cu", "Cu", "Au", "Au", "Au", "Au", "Au", "Cu", "Cu", "Cu", "Cu", "Cu", "Cu", "Cu", "Cu", "Cu", "Cu", "Cu", "Cu", "Cu", "Cu", "Cu", "Au", "Au", "Au", "Au", "Au"], "positions_angstrom": [[-7.992, 7.992, 5.5], [-4.795, 4.795, 5.5], [-4.795, 7.992, 5.5], [-4.795, 11.189, 5.5], [-1.598, 4.795, 5.5], [-1.598, 7.992, 5.5], [-7.992, 4.795, 5.5], [1.598, 1.599, 5.5], [1.598, 4.795, 5.5], [1.598, 7.992, 5.5], [4.795, 4.795, 5.5], [-1.598, 1.599, 5.5], [-9.59, 6.394, 6.724], [-6.393, 3.197, 6.724], [-6.393, 6.394, 6.724], [-6.393, 9.59, 6.724], [-3.197, 3.197, 6.724], [-3.197, 6.394, 6.724], [-3.197, 9.59, 6.724], [0.0, 0.0, 6.724], [0.0, 3.197, 6.724], [0.0, 6.394, 6.724], [3.197, 3.197, 6.724], [3.197, 6.394, 6.724], [-7.992, 7.992, 8.0], [-4.795, 4.795, 8.0], [-4.795, 7.992, 8.0], [-4.795, 11.189, 8.0], [-1.598, 4.795, 8.0], [-1.598, 7.992, 8.0], [-7.992, 4.795, 8.0], [1.599, 1.599, 8.0], [1.599, 4.795, 8.0], [1.599, 7.992, 8.0], [4.795, 4.795, 8.0], [-1.598, 1.599, 8.0], [-9.59, 6.394, 9.302], [-6.393, 3.197, 9.302], [-6.393, 6.394, 9.302], [-6.393, 9.59, 9.302], [-3.196, 3.197, 9.302], [-3.196, 6.394, 9.302], [-3.196, 9.59, 9.302], [0.0, 0.0, 9.302], [0.0, 3.197, 9.302], [0.0, 6.394, 9.302], [3.197, 3.197, 9.302], [3.197, 6.394, 9.302], [-7.992, 7.992, 10.603], [-4.795, 4.795, 10.603], [-4.795, 7.992, 10.603], [-4.795, 11.189, 10.603], [-1.598, 4.795, 10.603], [-1.598, 7.992, 10.603], [-7.992, 4.795, 10.603], [1.598, 1.598, 10.603], [1.598, 4.795, 10.603], [1.598, 7.992, 10.603], [4.795, 4.795, 10.603], [-1.598, 1.598, 10.603], [-9.592, 6.388, 11.896], [-6.393, 3.2, 11.899], [-6.394, 6.39, 11.895], [-6.399, 9.588, 11.896], [-3.198, 3.195, 11.899], [-3.198, 6.393, 11.889], [-3.195, 9.593, 11.891], [-0.003, -0.001, 11.896], [-0.0, 3.196, 11.889], [0.002, 6.396, 11.893], [3.199, 3.199, 11.892], [3.2, 6.393, 11.899], [-8.0, 7.978, 13.205], [-4.805, 4.791, 13.213], [-4.799, 7.989, 13.193], [-4.81, 11.181, 13.206], [-1.604, 4.79, 13.189], [-1.589, 7.998, 13.194], [-7.99, 4.806, 13.219], [-11.191, 7.988, 13.193], [1.605, 4.806, 13.194], [1.607, 8.0, 13.217], [-7.98, 11.19, 13.221], [-1.603, 1.589, 13.213], [-9.617, 6.388, 14.511], [-6.404, 3.202, 14.519], [-6.398, 6.401, 14.51], [-6.399, 9.564, 14.51], [-3.191, 3.204, 14.522], [-3.19, 6.384, 14.484], [-3.195, 9.595, 14.493], [-12.779, 6.388, 14.513], [-0.01, 3.204, 14.482], [0.005, 6.399, 14.507], [-9.585, 9.593, 14.494], [3.202, 6.382, 14.519], [-8.075, 7.968, 15.71], [-4.789, 4.822, 15.724], [-4.704, 7.98, 15.678], [-4.818, 11.102, 15.713], [-1.559, 4.831, 15.684], [-1.636, 7.978, 15.682], [-8.025, 4.833, 15.745], [-11.2, 8.085, 15.677], [1.582, 4.757, 15.684], [1.596, 7.987, 15.721], [-7.952, 11.152, 15.751], [-1.574, 1.609, 15.72], [-4.354, 15.692, 17.584], [-18.812, 16.912, 17.629], [-14.491, 12.918, 17.492], [-9.543, 14.263, 17.492], [-12.921, 18.125, 17.419], [-12.663, 11.098, 17.497], [-7.464, 12.668, 17.418], [-16.29, 14.847, 17.586], [-11.326, 16.035, 17.494], [-15.073, 19.581, 17.638], [-6.69, 15.046, 17.555], [-8.305, 9.583, 17.446], [-10.544, 18.902, 17.553], [-12.035, 13.553, 17.664], [-15.986, 17.293, 17.449], [-9.889, 11.75, 17.609], [-4.89, 12.93, 17.521], [-13.838, 15.695, 17.607], [-8.871, 16.722, 17.679], [-19.043, 14.306, 17.522], [-8.539, 11.197, 19.696], [-16.318, 18.879, 19.739], [-12.471, 15.071, 19.743], [-7.322, 16.347, 19.728], [-17.563, 13.795, 19.682], [-10.527, 13.126, 19.742], [-5.409, 14.424, 19.682], [-14.4, 17.057, 19.692], [-15.643, 11.882, 19.73], [-19.507, 15.674, 19.736], [-11.15, 10.614, 19.691], [-6.048, 11.924, 19.728], [-14.982, 14.451, 19.693], [-9.912, 15.685, 19.761], [-13.672, 19.55, 19.73], [-7.986, 13.809, 19.673], [-9.256, 8.628, 19.68], [-11.788, 17.611, 19.674], [-13.102, 12.497, 19.732], [-16.973, 16.344, 19.676], [-11.619, 12.062, 21.82], [-6.504, 13.341, 21.82], [-15.455, 15.898, 21.82], [-10.34, 17.177, 21.82], [-20.57, 14.619, 21.82], [-9.701, 10.144, 21.82], [-17.373, 17.816, 21.82], [-13.537, 13.98, 21.82], [-8.422, 15.259, 21.82], [-12.258, 19.095, 21.82], [-9.061, 12.701, 21.82], [-3.947, 13.98, 21.82], [-12.898, 16.537, 21.82], [-14.176, 11.423, 21.82], [-18.012, 15.259, 21.82], [-5.865, 15.898, 21.82], [-7.143, 10.783, 21.82], [-16.094, 13.341, 21.82], [-10.98, 14.619, 21.82], [-14.816, 18.455, 21.82], [-4.373, 15.472, 23.965], [-18.438, 16.75, 23.965], [-14.602, 12.914, 23.965], [-9.488, 14.193, 23.965], [-13.324, 18.029, 23.965], [-12.684, 10.996, 23.965], [-7.57, 12.275, 23.965], [-16.52, 14.832, 23.965], [-11.406, 16.111, 23.965], [-15.242, 19.947, 23.965], [-6.93, 14.832, 23.965], [-8.209, 9.718, 23.965], [-10.766, 18.668, 23.965], [-12.045, 13.554, 23.965], [-15.881, 17.39, 23.965], [-10.127, 11.636, 23.965], [-5.012, 12.914, 23.965], [-13.963, 15.472, 23.965], [-8.848, 16.75, 23.965], [-19.078, 14.193, 23.965]]}, "run_times": ["search of a film's placings with PET-MAD (188 atoms): 197 s on 16 vCPUs (AMD EPYC).", "r²SCAN+rVV10 relaxation of a slab, 5 runs (80 to 188 atoms): 52 to 600 s each on 16 vCPUs (AMD EPYC)."]}